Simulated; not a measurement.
{"formula": "YHfAg4", "space_group": "P4/mmm", "property": "electric field gradients and quadrupole couplings", "method": {"name": "r²SCAN", "program": "dft", "known_error": "In our tests on 74 crystals, none a known magnet or with a U, 83 quadrupole couplings lay typically 10% from the measured ones, but small ones can be far off, and in four salts with nearly degenerate d orbitals Fe's Mössbauer splittings were mostly 1.6 to 3 times too large."}, "notes": ["The gradients are for atoms at rest. Vzz is the tensor's principal value of largest size. A coupling is the size of eQVzz/h, for the isotope's tabulated quadrupole moment Q (Stone, IAEA, INDC(NDS)-0833, 2021). A site's number counts its element's sites in the structure's order.", "Spin–orbit coupling is left out, which can move the gradients at and beside Hf. In our tests it moved some heavy elements' by next to nothing, and Bi's in Bi₂Se₃ by over half.", "The gradients are those of the magnetic state, whose order, uneven filling of the orbitals or slight distortion can give a site a gradient or an asymmetry that the structure's symmetry forbids. Where it makes a site's atoms differ, the largest is given. An NQR line leaves out the hyperfine field of that order, which would split it."], "caution": "Some of these results are doubtful; see the notes after them.", "structure": {"cell": {"a": 3.598, "c": 9.138}, "sites": [["Y", "1a", 0, 0, 0], ["Hf", "1d", 0.5, 0.5, 0.5], ["Ag", "2g", 0, 0, 0.3382], ["Ag", "2h", 0.5, 0.5, 0.1827]], "relaxed_in": "r²SCAN", "starting_structure": "a calculated one from the Open Quantum Materials Database"}, "values": {"sites": {"Y": {"Vzz_1e21_V_per_m2": 0.95, "asymmetry": 0.0}, "Hf": {"Vzz_1e21_V_per_m2": 6.16, "asymmetry": 0.0, "Vzz_axis": "along c (towards a neighbouring Ag)", "isotope": "177Hf", "quadrupole_coupling_size_MHz": 502, "highest_NQR_line_MHz": 108}, "Ag1": {"Vzz_1e21_V_per_m2": -0.29, "asymmetry": 0.0}, "Ag2": {"Vzz_1e21_V_per_m2": -2.09, "asymmetry": 0.0}}}, "ground_state": {"method": "r²SCAN", "program": "dft", "energy_above_hull_meV_per_atom": 66, "magnetic_order": "antiferromagnetic", "kind_of_order_is_decided_in_this_method": false}, "notes_on_the_results": {"notes": ["At Hf, a coarser mesh of k-points changes the gradient by 8%.", "At Y, Ag1 and Ag2, a coarser mesh of k-points may change the gradient by up to a quarter, or by 0.04 × 10²¹ V/m² where it is small.", "The remaining notes are on the crystal's structure and ground state.", "The magnetic order is undecided, since the lowest states are too close to rank with confidence. DFT often gives a metal weak moments that the real one lacks, so this one's may not be real."]}, "run_times": {"this_property": ["r²SCAN single point with electric field gradients, 2 runs (12 atoms, spin-polarised): 53 s (392 k-points) and 87 s (784 k-points) on 16 vCPUs (AMD EPYC)."]}}